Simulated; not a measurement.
{"formula": "(H3O)Cr(H5O2)F5·2H2O", "space_group": "Pc", "property": "relaxed structure and formation energy", "method": {"name": "r²SCAN+U+rVV10 (U = 1 eV on Cr)", "program": "dft", "known_error": "On molecular and organic crystals with hydrogen in our tests, none with a Hubbard U, it put 14 formation energies 0.1 eV per atom below their measured enthalpies, and made volumes 5% too small, on average. Its competing phases and elements may have used any of our builds. Put on one zero, their energies agreed within 0.13 meV per atom in nine of ten, but about one magnetic run in fifty ended in another state."}, "notes": ["A learned potential took the relaxation's first steps, and DFT finished it. No distortion of lower symmetry was looked for, except any that an order of spins or orbitals brings, so the crystal may be unstable against one.", "The hull is built from a list of measured and predicted phases of these elements, in the same method. Most of those were relaxed by a learned potential and then loosely by DFT, which in a few left the potential's cell as it was.", "The energies of the metals with a U, and of O₂, F₂ and Cl₂, each have a shift that is fitted to measured formation enthalpies.", "In our tests on fluorides of Cr and Co, the method favoured the metal's higher valence by about 0.2 eV per metal atom, which bears on the energy above the hull.", "The formation energy leaves out zero-point energy, which matters with so much hydrogen.", "A label such as O1 counts that element's sites, in the structure's order.", "The formation energy is relative to Cr's fitted energy, O₂'s fitted energy, H₂ molecules and F₂'s fitted energy.", "Our list of phases has no other structure of this formula, so none was compared.", "Its gap is called direct or indirect in the zone of the magnetic cell, which is twice as large as the crystal's primitive cell and folds its bands.", "In our tests on oxides, the gap in r²SCAN with a U missed measured ones by 0.5 eV on average, and was about as often too wide as too narrow.", "r²SCAN+U+rVV10 can choose the wrong magnetic order, or give one to a crystal that really has none."], "structure": {"cell": {"a": 7.837, "b": 3.825, "c": 13.492, "beta": 108.3}, "sites": [["Cr", "2a", 0.0009, 0.0137, -0.0016], ["O", "2a", 0.1484, 0.3925, 0.7822], ["O", "2a", 0.4653, 0.3208, 0.1676], ["O", "2a", 0.4989, 0.3609, 0.5044], ["O", "2a", 0.5267, 0.3127, 0.8243], ["O", "2a", 0.846, 0.3941, 0.2139], ["H", "2a", 0.1686, 0.232, 0.7295], ["H", "2a", 0.1679, 0.2534, 0.847], ["H", "2a", 0.3437, 0.2112, 0.1516], ["H", "2a", 0.3943, 0.205, 0.4803], ["H", "2a", 0.4776, 0.4517, 0.1048], ["H", "2a", 0.4934, 0.4822, 0.2371], ["H", "2a", 0.5157, 0.4311, 0.8866], ["H", "2a", 0.6069, 0.2132, 0.523], ["H", "2a", 0.6476, 0.2095, 0.8432], ["H", "2a", 0.8302, 0.2512, 0.1502], ["H", "2a", 0.8314, 0.2331, 0.2684], ["H", "2a", 0.9967, 0.4964, 0.7478], ["F", "2a", 0.0023, 0.4855, 0.4994], ["F", "2a", 0.1676, 0.02, 0.1365], ["F", "2a", 0.2018, 0.0228, 0.9474], ["F", "2a", 0.8017, 0.0168, 0.0508], ["F", "2a", 0.8387, 0.0181, 0.8608]], "relaxed_in": "r²SCAN+U+rVV10 (U = 1 eV on Cr)", "before_relaxation": {"source": "a guess, made by putting other elements into another crystal's structure, and relaxing or resizing it with learned potentials", "space_group": "Pc", "cell": {"a": 8.036, "b": 3.846, "c": 13.854, "beta": 107.82}, "sites": [["Cr", "2a", 0, 0.0234, 0], ["O", "2a", 0.1389, 0.3618, 0.7785], ["O", "2a", 0.4619, 0.3376, 0.1647], ["O", "2a", 0.4985, 0.3366, 0.5038], ["O", "2a", 0.5329, 0.3431, 0.8249], ["O", "2a", 0.856, 0.3647, 0.2207], ["H", "2a", 0.1574, 0.2047, 0.7261], ["H", "2a", 0.1606, 0.2324, 0.8434], ["H", "2a", 0.3435, 0.2274, 0.1487], ["H", "2a", 0.3954, 0.1847, 0.4816], ["H", "2a", 0.4767, 0.4696, 0.1049], ["H", "2a", 0.4951, 0.4824, 0.237], ["H", "2a", 0.5181, 0.4644, 0.8841], ["H", "2a", 0.604, 0.1904, 0.5222], ["H", "2a", 0.6497, 0.2356, 0.8444], ["H", "2a", 0.837, 0.2311, 0.1566], ["H", "2a", 0.8424, 0.2069, 0.2746], ["H", "2a", 0.9969, 0.4966, 0.7492], ["F", "2a", 0.0011, 0.476, 0.5007], ["F", "2a", 0.168, 0.0318, 0.133], ["F", "2a", 0.1934, 0.0268, 0.9459], ["F", "2a", 0.8082, 0.0221, 0.0552], ["F", "2a", 0.8357, 0.0287, 0.8668]]}}, "values": {"formation_energy_eV_per_atom": -1.56, "energy_above_hull_meV_per_atom": 3, "band_gap_eV": 3.69, "gap_is_direct": true, "least_direct_gap_eV": 3.69, "density_g_per_cm3": 2.07, "volume_Å3_per_atom": 8.35, "magnetic_order": "antiferromagnetic", "kind_of_order_is_decided_in_this_method": true, "net_moment_μB_per_formula_unit": 0.0, "dimensions_of_bonding": 1, "is_polar": true, "nearest_neighbours_Å": {"O–H": 0.98, "H–F": 1.52, "Cr–F": 1.89}, "neighbours": {"Cr": "6 F at 1.89 to 1.92 Å [CrF₆ octahedron]", "O1 and O5": "3 H (2 at 0.99 and 1 at 1.20 Å)", "O2": "3 H (1 at 1.00, 1 at 1.01 and 1 at 1.09 Å)", "O3": "2 H at 0.98 Å (107° apart)", "O4": "3 H (2 at 0.98 and 1 at 1.37 Å)", "H1, H2, H3, H4, H8, H9, H10 and H11": "1 O at 0.98 to 1.00 Å, facing 1 F at 1.52 to 1.70 Å (O–H···F 171 to 178°)", "H5": "1 O at 1.01 Å, facing 1 O at 1.59 Å (O–H···O 177°)", "H6": "2 O at 1.09 and 1.37 Å (179° apart)", "H7": "1 O at 0.98 Å, facing 1 O at 1.82 Å (O–H···O 178°)", "H12": "2 O at 1.20 Å (179° apart)", "F1": "2 Cr at 1.91 and 1.92 Å (179° apart)", "F2, F3, F4 and F5": "1 H at 1.52 to 1.57 Å (bonded to another atom) and 1 Cr at 1.89 to 1.91 Å"}, "shortest_distances_of_other_pairs_Å": {"Cr–Cr": 3.82}, "lowest_mixture_of_other_formulas": [{"formula": "(H3O)F", "space_group": "Pnma", "share_of_atoms": 0.435, "formation_energy_eV_per_atom": -1.368, "structure_is_from": "the Materials Project"}, {"formula": "CrF3·2H2O", "space_group": "P2_1/c", "share_of_atoms": 0.435, "formation_energy_eV_per_atom": -1.9, "structure_is_by_analogy": true}, {"formula": "H2O", "space_group": "R-3", "share_of_atoms": 0.13, "formation_energy_eV_per_atom": -1.085, "structure_is_from": "the Materials Project"}], "energy_above_that_mixture_meV_per_atom": 3}, "notes_on_the_results": {"notes": ["Through its 6 F, Cr shares corners with 2 Cr (Cr–F–Cr 179°). That count leaves out O.", "The strongest bonds, judged by their lengths, form chains and separate H₅O₂ and H₂O groups, and the shortest contact between those is H–F at 1.52 Å. Between atoms other than H it is O–F at 2.52 Å.", "The relaxed crystal is itself among the listed phases, one built by analogy with a form of AlO₅H₁₂F₅.", "Occupations of the d shells' natural orbitals, out of 1 for each spin, with U = 1 eV on Cr: Cr, majority 0.97 × 3, 0.25, 0.22 and minority 0.20, 0.18, 0.09 × 3."]}, "run_times": {"relaxation_and_ground_state": ["The learned potential PET-OMat, first guess at the structure, which DFT may not use (46 atoms): 17 s on 4 vCPUs (Intel Xeon).", "r²SCAN+U+rVV10 single point, 20 runs: from 11 s (46 atoms, 24 k-points, spin-polarised) to 36 s (92 atoms, 18 k-points, spin-polarised, light settings) on 16 vCPUs, summing to 6.1 min.", "r²SCAN+U+rVV10 relaxation, 4 runs (spin-polarised): from 37 s (46 atoms, 120 k-points, 2 steps) to 76 s (92 atoms, 60 k-points, 6 steps) on 16 vCPUs, summing to 3.7 min.", "r²SCAN+U+rVV10 single point with band energies, 2 runs (92 atoms, 60 k-points, spin-polarised): 89 s (bands at 5 k-points) and 6.1 min (bands at 59 k-points) on 16 vCPUs (Intel Xeon).", "Together these used 4.7 vCPU-hours."]}}